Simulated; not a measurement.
{"material": "monolayer phosphorene on NbN(100)", "family": "contacts to monolayer semiconductors", "design": {"channel": "phosphorene", "contact": "NbN", "face": null}, "system": "monolayer phosphorene on NbN(100)", "channel": "phosphorene", "contact": "NbN", "contact_structure": "rock salt", "contact_face": "(100)", "method": "One unstrained sheet on a slab of the contact, relaxed in r²SCAN+rVV10 by our DFT code, with 0.1 eV of Gaussian smearing, from a structure that the learned potential PET-MAD had chosen and relaxed. The free sheet's HSE06 band edges, with spin–orbit shifts from r²SCAN in VASP, are placed by the electrostatic potential at the sheet's innermost atoms. The values are the cells' weighted mean.", "check_against_measurements": {"summary": "Against published spectra of 18 monolayers on clean conductors (such as those of Bruix et al.), hole barriers were 0.20 eV off (root mean square, and 0.64 at worst), and the change from one channel to another 0.13 eV off, while three monolayer transistors' electron barriers (Xing et al. and Liu et al.) were 0.16 to 0.63 eV under the calculated ones. The change from one contact to another is much less sure: in those spectra it was 0.23 eV off, no better than predicting no change (0.20), and in devices, mostly of thicker flakes that were calculated as one sheet, it was 0.34 eV off against 0.42, a gain that rests on one laboratory's series, with only 5 of 14 large calculated changes measured at half their size or more. One more measured contact gave no result, as its relaxation didn't settle. A later comparison, with one spectrum each of MoSSe, WSSe, PtTe₂, phosphorene, arsenene and PbI₂ (such as that of Sakano et al.), was worse: their hole barriers were 0.38 eV off (0.73 for phosphorene), and a change of channel 0.41 eV, against 0.73 for predicting none. Beyond those, only the dichalcogenides of Mo and W, PtSe₂, InSe and GaSe were compared. The other properties, the metallic compounds and most of the other contacts weren't.", "properties": {"electron barrier": {"bar": "missed, with an error of 0.23 eV in a change of contact in spectra, against 0.20 for predicting no change, though it met the bar in devices and, over all the spectra, for a change of channel", "least_change_taken_as_resolved": "0.45 eV"}, "hole barrier": {"bar": "missed, with an error of 0.23 eV in a change of contact in spectra, against 0.20 for predicting no change, though it met the bar in devices and, over all the spectra, for a change of channel", "least_change_taken_as_resolved": "0.45 eV"}}, "failed": {"a barrier's change between two contacts, against spectra": "an error in a change of 0.23 eV, against a bar of 0.40 and 0.20 for predicting no change, though it beat that against devices"}}, "limits": "This is an ideal, clean and static contact to an undoped sheet, unlike a metal that is evaporated straight onto one. The free sheet's edges are moved rigidly, which leaves out the contact's screening of the gap and the mixing of their states. Barriers read from transistors can be far lower. Only pure Fe, Co and Ni have spin, and no charge density wave is looked for, though a contact's free top layer can relax into one. The sheet can shift one thin slab's work function by up to about 0.3 eV.", "caution": "Some of these results are doubtful; see the notes after them.", "definitions": "The electron barrier is the sheet's conduction edge less the Fermi level, and the hole barrier the Fermi level less its valence edge. The spacing is between the two facing planes of atoms. The work of separation parts the two without letting either relax.", "free_sheet": {"structure": "black phosphorus", "lattice_A": [3.287, 4.587], "ionisation_energy_eV": 5.432, "electron_affinity_eV": 3.915}, "values": {"electron_barrier_eV": 0.103, "hole_barrier_eV": 1.414, "work_function_of_slab_underside_eV": 3.275, "vacuum_level_change_on_adding_sheet_eV": 0.887, "rigid_work_of_separation_J_per_m2": 1.413, "spacing_between_outer_planes_A": 2.766}, "cells": [{"contact_thickness": "4 planes", "contact_strains": [0.0417, -0.0047], "area_A2": 60.3, "weight": 0.5, "values": {"electron_barrier_eV": 0.057, "hole_barrier_eV": 1.46, "work_function_of_slab_underside_eV": 3.259, "vacuum_level_change_on_adding_sheet_eV": 0.85, "rigid_work_of_separation_J_per_m2": 1.308, "spacing_between_outer_planes_A": 2.775}, "largest_force_eV_per_A": 0.027, "structure_from_learned_potential": {"cell_A": [[0.0, 4.587, 0.0], [-13.147, 0.0, 0.0], [0.0, 0.0, 26.125]], "symbols": ["P", "P", "P", "P", "P", "P", "P", "P", "P", "P", "P", "P", "P", "P", "P", "P", "Nb", "Nb", "Nb", "Nb", "Nb", "Nb", "N", "N", "N", "N", "N", "N", "Nb", "Nb", "Nb", "Nb", "Nb", "Nb", "N", "N", "N", "N", "N", "N", "Nb", "Nb", "Nb", "Nb", "Nb", "Nb", "N", "N", "N", "N", "N", "N", "Nb", "Nb", "Nb", "Nb", "Nb", "Nb", "N", "N", "N", "N", "N", "N"], "positions_A": [[-14.824, 2.696, 18.372], [-13.168, 4.105, 18.3], [-13.161, 5.05, 16.254], [-14.981, 6.366, 16.302], [-11.513, 2.694, 18.384], [-9.906, 4.152, 18.608], [-9.622, 4.99, 16.507], [-11.348, 6.372, 16.31], [-8.305, 2.682, 18.984], [-6.59, 4.114, 19.125], [-6.604, 4.902, 17.039], [-8.079, 6.5, 16.892], [-4.884, 2.676, 18.953], [-3.289, 4.146, 18.582], [-3.572, 4.99, 16.478], [-5.124, 6.492, 16.859], [-2.184, 2.194, 13.691], [0.002, 0.026, 13.678], [-6.565, 2.201, 13.643], [-4.334, 0.074, 13.686], [-10.962, 2.19, 13.692], [-8.81, 0.073, 13.683], [-13.147, 2.309, 13.789], [-10.972, -0.088, 13.802], [-4.384, 2.334, 13.815], [-2.172, -0.086, 13.8], [-8.756, 2.331, 13.816], [-6.572, -0.044, 13.82], [-2.191, 0.0, 11.685], [0.0, 2.293, 11.685], [-6.573, 0.0, 11.685], [-4.382, 2.293, 11.685], [-10.956, 0.0, 11.685], [-8.764, 2.293, 11.685], [0.0, 0.0, 11.485], [-10.956, 2.293, 11.485], [-4.382, 0.0, 11.485], [-2.191, 2.293, 11.485], [-8.764, 0.0, 11.485], [-6.573, 2.293, 11.485], [-2.191, 2.293, 9.186], [0.0, 0.0, 9.186], [-6.573, 2.293, 9.186], [-4.382, 0.0, 9.186], [-10.956, 2.293, 9.186], [-8.764, 0.0, 9.186], [0.0, 2.293, 9.378], [-10.956, 0.0, 9.378], [-4.382, 2.293, 9.378], [-2.191, 0.0, 9.378], [-8.764, 2.293, 9.378], [-6.573, 0.0, 9.378], [-2.191, 0.0, 7.268], [-13.147, 2.293, 7.268], [-6.573, 0.0, 7.268], [-4.382, 2.293, 7.268], [-10.956, 0.0, 7.268], [-8.764, 2.293, 7.268], [-13.147, 0.0, 7.0], [-10.956, 2.293, 7.0], [-4.382, 0.0, 7.0], [-2.191, 2.293, 7.0], [-8.764, 0.0, 7.0], [-6.573, 2.293, 7.0]]}, "structure_after_dft": {"cell_A": [[0.0, 4.587, 0.0], [-13.147, 0.0, 0.0], [0.0, 0.0, 26.125]], "symbols": ["P", "P", "P", "P", "P", "P", "P", "P", "P", "P", "P", "P", "P", "P", "P", "P", "Nb", "Nb", "Nb", "Nb", "Nb", "Nb", "N", "N", "N", "N", "N", "N", "Nb", "Nb", "Nb", "Nb", "Nb", "Nb", "N", "N", "N", "N", "N", "N", "Nb", "Nb", "Nb", "Nb", "Nb", "Nb", "N", "N", "N", "N", "N", "N", "Nb", "Nb", "Nb", "Nb", "Nb", "Nb", "N", "N", "N", "N", "N", "N"], "positions_A": [[-14.796, 2.024, 18.385], [-13.146, 3.48, 18.323], [-13.146, 4.405, 16.273], [-14.964, 5.75, 16.306], [-11.496, 2.025, 18.385], [-9.892, 3.51, 18.626], [-9.622, 4.331, 16.502], [-11.328, 5.75, 16.306], [-8.264, 2.048, 18.914], [-6.572, 3.499, 19.031], [-6.572, 4.277, 16.911], [-8.073, 5.846, 16.79], [-4.88, 2.048, 18.915], [-3.253, 3.51, 18.626], [-3.523, 4.33, 16.502], [-5.072, 5.845, 16.79], [-2.179, 1.806, 13.724], [0.002, -0.508, 13.694], [-6.574, 1.797, 13.69], [-4.344, -0.492, 13.712], [-10.969, 1.808, 13.724], [-8.8, -0.488, 13.711], [-13.147, 1.847, 13.828], [-10.972, -0.464, 13.821], [-4.38, 1.863, 13.849], [-2.173, -0.466, 13.82], [-8.768, 1.866, 13.849], [-6.572, -0.422, 13.855], [-2.191, 0.0, 11.736], [0.0, 2.293, 11.736], [-6.573, 0.0, 11.736], [-4.382, 2.293, 11.736], [-10.956, 0.0, 11.736], [-8.764, 2.293, 11.736], [0.0, 0.0, 11.518], [-10.956, 2.293, 11.518], [-4.382, 0.0, 11.518], [-2.191, 2.293, 11.518], [-8.764, 0.0, 11.518], [-6.573, 2.293, 11.518], [-2.191, 2.293, 9.267], [0.0, 0.0, 9.267], [-6.573, 2.293, 9.267], [-4.382, 0.0, 9.267], [-10.956, 2.293, 9.267], [-8.764, 0.0, 9.267], [0.0, 2.293, 9.428], [-10.956, 0.0, 9.428], [-4.382, 2.293, 9.428], [-2.191, 0.0, 9.428], [-8.764, 2.293, 9.428], [-6.573, 0.0, 9.428], [-2.191, 0.0, 7.316], [-13.147, 2.293, 7.316], [-6.573, 0.0, 7.316], [-4.382, 2.293, 7.316], [-10.956, 0.0, 7.316], [-8.764, 2.293, 7.316], [-13.147, 0.0, 6.993], [-10.956, 2.293, 6.993], [-4.382, 0.0, 6.993], [-2.191, 2.293, 6.993], [-8.764, 0.0, 6.993], [-6.573, 2.293, 6.993]]}}, {"contact_thickness": "5 planes", "contact_strains": [0.0417, -0.0047], "area_A2": 60.3, "weight": 0.5, "values": {"electron_barrier_eV": 0.149, "hole_barrier_eV": 1.368, "work_function_of_slab_underside_eV": 3.291, "vacuum_level_change_on_adding_sheet_eV": 0.923, "rigid_work_of_separation_J_per_m2": 1.519, "spacing_between_outer_planes_A": 2.757}, "largest_force_eV_per_A": 0.04, "structure_from_learned_potential": {"cell_A": [[0.0, 4.587, 0.0], [-13.147, 0.0, 0.0], [0.0, 0.0, 28.222]], "symbols": ["P", "P", "P", "P", "P", "P", "P", "P", "P", "P", "P", "P", "P", "P", "P", "P", "Nb", "Nb", "Nb", "Nb", "Nb", "Nb", "N", "N", "N", "N", "N", "N", "Nb", "Nb", "Nb", "Nb", "Nb", "Nb", "N", "N", "N", "N", "N", "N", "Nb", "Nb", "Nb", "Nb", "Nb", "Nb", "N", "N", "N", "N", "N", "N", "Nb", "Nb", "Nb", "Nb", "Nb", "Nb", "N", "N", "N", "N", "N", "N", "Nb", "Nb", "Nb", "Nb", "Nb", "Nb", "N", "N", "N", "N", "N", "N"], "positions_A": [[-12.415, 2.693, 20.943], [-10.757, 4.147, 21.222], [-10.651, 4.919, 19.132], [-12.147, 6.483, 18.84], [-9.028, 2.716, 21.194], [-7.397, 4.181, 20.872], [-7.668, 4.994, 18.764], [-9.18, 6.537, 19.101], [-5.794, 2.72, 20.619], [-4.155, 4.147, 20.502], [-4.22, 5.062, 18.431], [-5.999, 6.438, 18.518], [-2.498, 2.734, 20.516], [-0.864, 4.167, 20.65], [-0.64, 5.023, 18.549], [-2.404, 6.412, 18.437], [-2.184, 2.441, 15.899], [-0.021, -0.135, 15.903], [-6.547, 2.436, 15.907], [-4.369, -0.142, 15.896], [-10.984, 2.458, 15.864], [-8.699, -0.148, 15.877], [-13.149, 2.27, 15.928], [-10.943, 0.018, 15.954], [-4.367, 2.262, 15.895], [-2.196, 0.042, 15.899], [-8.769, 2.277, 15.952], [-6.549, 0.036, 15.921], [-2.191, 0.0, 13.728], [0.0, 2.293, 13.728], [-6.573, 0.0, 13.728], [-4.382, 2.293, 13.728], [-10.956, 0.0, 13.728], [-8.764, 2.293, 13.728], [0.0, 0.0, 13.84], [-10.956, 2.293, 13.84], [-4.382, 0.0, 13.84], [-2.191, 2.293, 13.84], [-8.764, 0.0, 13.84], [-6.573, 2.293, 13.84], [-2.191, 2.293, 11.687], [0.0, 0.0, 11.687], [-6.573, 2.293, 11.687], [-4.382, 0.0, 11.687], [-10.956, 2.293, 11.687], [-8.764, 0.0, 11.687], [0.0, 2.293, 11.453], [-10.956, 0.0, 11.453], [-4.382, 2.293, 11.453], [-2.191, 0.0, 11.453], [-8.764, 2.293, 11.453], [-6.573, 0.0, 11.453], [-2.191, 0.0, 9.191], [-13.147, 2.293, 9.191], [-6.573, 0.0, 9.191], [-4.382, 2.293, 9.191], [-10.956, 0.0, 9.191], [-8.764, 2.293, 9.191], [-13.147, 0.0, 9.42], [-10.956, 2.293, 9.42], [-4.382, 0.0, 9.42], [-2.191, 2.293, 9.42], [-8.764, 0.0, 9.42], [-6.573, 2.293, 9.42], [-2.191, 2.293, 7.283], [0.0, 0.0, 7.283], [-6.573, 2.293, 7.283], [-4.382, 0.0, 7.283], [-10.956, 2.293, 7.283], [-8.764, 0.0, 7.283], [-13.147, 2.293, 7.0], [-10.956, 0.0, 7.0], [-4.382, 2.293, 7.0], [-2.191, 0.0, 7.0], [-8.764, 2.293, 7.0], [-6.573, 0.0, 7.0]]}, "structure_after_dft": {"cell_A": [[0.0, 4.587, 0.0], [-13.147, 0.0, 0.0], [0.0, 0.0, 28.222]], "symbols": ["P", "P", "P", "P", "P", "P", "P", "P", "P", "P", "P", "P", "P", "P", "P", "P", "Nb", "Nb", "Nb", "Nb", "Nb", "Nb", "N", "N", "N", "N", "N", "N", "Nb", "Nb", "Nb", "Nb", "Nb", "Nb", "N", "N", "N", "N", "N", "N", "Nb", "Nb", "Nb", "Nb", "Nb", "Nb", "N", "N", "N", "N", "N", "N", "Nb", "Nb", "Nb", "Nb", "Nb", "Nb", "N", "N", "N", "N", "N", "N", "Nb", "Nb", "Nb", "Nb", "Nb", "Nb", "N", "N", "N", "N", "N", "N"], "positions_A": [[-12.567, 2.815, 21.0], [-10.88, 4.262, 21.148], [-10.855, 5.07, 19.031], [-12.374, 6.622, 18.875], [-9.184, 2.814, 21.06], [-7.551, 4.285, 20.809], [-7.792, 5.105, 18.664], [-9.339, 6.63, 18.942], [-5.944, 2.805, 20.62], [-4.304, 4.27, 20.536], [-4.326, 5.16, 18.445], [-6.11, 6.553, 18.494], [-2.65, 2.814, 20.582], [-1.037, 4.294, 20.747], [-0.808, 5.112, 18.604], [-2.525, 6.542, 18.475], [-2.106, 2.523, 15.933], [-0.176, -0.148, 15.948], [-6.65, 2.513, 15.94], [-4.377, -0.06, 15.916], [-10.96, 2.426, 15.884], [-8.583, -0.154, 15.938], [-13.086, 2.236, 15.95], [-10.957, -0.129, 15.945], [-4.376, 2.418, 15.893], [-2.272, 0.149, 15.95], [-8.83, 2.234, 15.963], [-6.489, 0.14, 15.95], [-2.191, 0.0, 13.732], [0.0, 2.293, 13.732], [-6.573, 0.0, 13.732], [-4.382, 2.293, 13.732], [-10.956, 0.0, 13.732], [-8.764, 2.293, 13.732], [0.0, 0.0, 13.856], [-10.956, 2.293, 13.856], [-4.382, 0.0, 13.856], [-2.191, 2.293, 13.856], [-8.764, 0.0, 13.856], [-6.573, 2.293, 13.856], [-2.191, 2.293, 11.704], [0.0, 0.0, 11.704], [-6.573, 2.293, 11.704], [-4.382, 0.0, 11.704], [-10.956, 2.293, 11.704], [-8.764, 0.0, 11.704], [0.0, 2.293, 11.48], [-10.956, 0.0, 11.48], [-4.382, 2.293, 11.48], [-2.191, 0.0, 11.48], [-8.764, 2.293, 11.48], [-6.573, 0.0, 11.48], [-2.191, 0.0, 9.275], [-13.147, 2.293, 9.275], [-6.573, 0.0, 9.275], [-4.382, 2.293, 9.275], [-10.956, 0.0, 9.275], [-8.764, 2.293, 9.275], [-13.147, 0.0, 9.445], [-10.956, 2.293, 9.445], [-4.382, 0.0, 9.445], [-2.191, 2.293, 9.445], [-8.764, 0.0, 9.445], [-6.573, 2.293, 9.445], [-2.191, 2.293, 7.33], [0.0, 0.0, 7.33], [-6.573, 2.293, 7.33], [-4.382, 0.0, 7.33], [-10.956, 2.293, 7.33], [-8.764, 0.0, 7.33], [-13.147, 2.293, 6.99], [-10.956, 0.0, 6.99], [-4.382, 2.293, 6.99], [-2.191, 0.0, 6.99], [-8.764, 2.293, 6.99], [-6.573, 0.0, 6.99]]}}], "notes_on_the_results": {"notes": ["in the first cell, the atoms of the sheet's lowest plane lie from 2.50 to 3.14 Å over the contact's top plane, and the barriers are means over places that differ by up to 0.41 eV", "in the second cell, the atoms of the sheet's lowest plane lie from 2.51 to 3.10 Å over the contact's top plane, and the barriers are means over places that differ by up to 0.34 eV", "in the slab's own method the sheet's conduction edge lies at −0.16 eV from the Fermi level, so with 0.1 eV of smearing electrons enter that band and hold the Fermi level there; the electron barrier uses HSE06's edge with its spin–orbit shift, which lies at +0.26 eV from that one", "the sheet is chemically bound, by over 1 J/m², so mixed states may lie in its gap, and the barriers only say where the free sheet's edges would lie"]}, "run_times": ["starting structure from the learned potential PET-MAD, 2 runs (64 to 76 atoms): 49 to 59 s each on 16 vCPUs (AMD EPYC).", "r²SCAN+rVV10 relaxation in our DFT code, 3 runs (64 to 76 atoms): 256 to 956 s each on 16 vCPUs (AMD EPYC).", "r²SCAN+rVV10 single point in our DFT code (64 atoms): 76 s on 16 vCPUs (AMD EPYC).", "r²SCAN+rVV10 single points on the whole and its two parts in our DFT code, 2 runs (64 to 76 atoms): 92 to 126 s each on 16 vCPUs (AMD EPYC).", "r²SCAN+rVV10 single point in our DFT code (76 atoms): 49 s on 60 vCPUs (AMD EPYC)."]}